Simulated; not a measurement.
{"formula": "Ba2PdAu2", "space_group": "C2/m", "property": "Mössbauer parameters", "of": {"nucleus": "197Au"}, "method": {"name": "r²SCAN", "program": "dft", "known_error": "Those of linear gold(I) were 11 to 38% too small, and those of square-planar gold(III) up to 1.9 mm/s off, most of all where the measured one is near zero."}, "notes": ["Spin–orbit coupling is left out, which can move the gradients at and beside Au. In our tests it moved some heavy elements' by next to nothing, and Bi's in Bi₂Se₃ by over half.", "The line was fitted to shifts from −1.47 to +2.45 mm/s, so one outside that range may be further off."], "values": {"sites": {"Au1": {"isomer_shift_mm_per_s": null, "quadrupole_splitting_mm_per_s": 3.43, "Vzz_1e21_V_per_m2": 32.3, "asymmetry": 0.06, "Vzz_axis": "at 88° to its shortest bond (to Pd)"}, "Au2": {"isomer_shift_mm_per_s": null, "quadrupole_splitting_mm_per_s": -2.36, "Vzz_1e21_V_per_m2": -20.8, "asymmetry": 0.66, "Vzz_axis": "along c (towards a neighbouring Pd)"}}}, "structure": {"cell": {"a": 11.91, "b": 4.566, "c": 12.419, "beta": 117.43}, "sites": [["Ba", "4i", 0.0856, 0, 0.3884], ["Ba", "4i", 0.3059, 0, 0.8648], ["Pd", "4i", 0.4231, 0, 0.1911], ["Au", "4i", 0.0419, 0, 0.9121], ["Au", "4i", 0.3697, 0, 0.3846]], "relaxed_in": "r²SCAN", "starting_structure": "a calculated one from the Alexandria database"}, "ground_state": {"method": "r²SCAN", "program": "dft", "energy_above_hull_meV_per_atom": 10, "magnetic_order": "none"}, "notes_on_the_results": {"notes": ["The parameters are for atoms at rest. Velocities are for the γ ray of 77.3 keV. The splitting has the sign of eQVzz, for the ground level's tabulated quadrupole moment Q of +547 mb (Stone, IAEA, INDC(NDS)-0833, 2021). A site's number counts its element's sites in the structure's order.", "At Au1 the isomer shift comes out as +5.94 mm/s.", "At Au2 the isomer shift comes out as +6.66 mm/s.", "By Löwdin's projections in the DFT code, Au1's d orbitals hold 9.72 electrons, and dxy + dx²−y² − (dxz + dyz)/2 − dz² is 0.00, with z along the axis of Vzz; Au2's d orbitals hold 9.73 electrons, and dxy + dx²−y² − (dxz + dyz)/2 − dz² is +0.02, with z along the axis of Vzz. These counts move charge from anions to cations, so they compare only between sites with like neighbours, and to about 0.03 electron. A positive imbalance makes Vzz more positive, but uneven p orbitals, which aren't counted, often outweigh it.", "The isomer shift is against a source in Pt, from the density at the nucleus by a straight line that is fitted to the measured shifts of 12 sites. It misses those by nearly a fifth of their range, so the shift isn't given as a value."]}, "run_times": {"this_property": ["r²SCAN single point with electric field gradients (10 atoms, 1,512 k-points): 1.8 min on 16 vCPUs (Intel Xeon).", "r²SCAN single point with electric field gradients on a coarser k-mesh as a check (10 atoms, 675 k-points): 2.6 min on 4 vCPUs (Intel Xeon).", "r²SCAN single point (10 atoms, 384 k-points): 22 s on 16 vCPUs (AMD EPYC).", "Together these used 45 vCPU-minutes."]}}